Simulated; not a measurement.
{"subject": "Diffusion of Pd along the Σ5 (310)[001] symmetric tilt boundary of Mo (bcc)", "series": ["Solutes and the host's own atoms diffusing along the Σ5 (310)[001] symmetric tilt boundary of Mo (bcc), in which the moving element changes", "Diffusion of Pd along grain boundaries of Mo (bcc), in which the boundary changes", "Diffusion of Pd along the Σ5 (310)[001] symmetric tilt boundary of metals, in which the host changes"], "method": "Plane-wave PAW r²SCAN, at a cutoff of 450 eV, with no spin–orbit coupling, zero-point energy, tunnelling or entropy. The periodic cell has 130 sites and one defect, 9.3 Å from its images. Its size is fixed, as are the atoms at its second boundary, 13.2 Å away. The perfect crystal's cell has 128 sites, and meshes that are about as dense. A learned potential proposed the defect's forms and the hops between them, some of several atoms at once, within about 4.5 Å of the boundary. An optimiser of ours then relaxed on r²SCAN's forces the forms that might be lowest, and the forms and saddles of the lowest routes, aiming at 0.03 eV/Å, on 5 k-points and with a Gaussian smearing of 0.25 eV. Those runs had no spin. It passed by those of the host's hops that the potential, corrected by the case's DFT results, put about 0.3 eV or more under their route's top. Hops in which atoms pass from site to site in a ring round the cell were left out. Each relaxed hop was traced from end to end, in steps that move no atom by more than about 1 Å, so a short one may have no points but its ends and its top. No frequencies were calculated. Each energy is a single point on 26 k-points, with a search for lower electronic states, extrapolated from a smearing of 0.15 eV. There the program solves a few k-points and interpolates to the rest, and the search's trials take a coarser mesh. The other methods are such single points on r²SCAN's deciding structures, on 26 k-points, scaled to their own volume of Mo: PBEsol (360 eV, lengths × 0.9932) and RPBE (360 eV, lengths × 1.008). Lengths, charges and moments are r²SCAN's. A route is a chain of hops that carries Pd on without end, at least partly along the named direction, and its migration barrier is its highest point over that defect's lowest form. A guest and its vacancy or extra atom travel together, within about half the cell's width, so routes on which they part are left out. Each activation energy counts from the lowest state in its own cell, so where the boundary binds the mover it can have a higher one than the crystal and still carry more. An activation energy adds the cost of forming that defect from the lowest state of Pd in the same cell, with the host's atoms taken from or given to the perfect crystal.", "known_errors": "In random cases without a gap, a second search, twice as hard and on another potential, changed the easiest direction's value by 0.03 eV on average (2% of the mean value), and by over 0.1 eV in 4 of 32, and the other direction's by 0.02 eV on average (1% of the mean value), and by over 0.1 eV in 3 of 32. In tests, mostly of metals' grain boundaries, a new search in a cell of about twice the area changed the easiest direction's value by 0.15 eV on average (8% of the mean value), and by over 0.1 eV in 7 of 12, and the other direction's by 0.13 eV on average (6% of the mean value), and by over 0.1 eV in 3 of 11. One ordered boundary or interface at 0 K isn't a real one, which is more disordered and has many routes.", "lab_check": "This sort missed its lab check, of activation energies in metals. Differences between guests in one metal were off by 0.41 eV, or 148% of their measured size. Differences between metals' self-diffusion were off by 0.50 eV, or 54% of their measured size. Most guests' measurements are of the triple product, which includes segregation, and were compared with the route's top over the guest in the perfect crystal. The median of three of our higher-energy boundaries stood for a polycrystal. Each was taken in its easiest direction, though a real polycrystal needs the harder ones too.", "clean_boundary": {"method": "r²SCAN", "crystal": "bcc", "sigma": 5, "disorientation_deg": 36.87, "energy_J_m2": 1.835, "excess_volume_A": 0.24, "work_of_separation_J_m2": 4.91, "roomiest_hole_radius_A": 2.19, "roomiest_hole_radius_in_the_bulk_A": 1.76, "repeat_in_coincidence_cells": 1, "found_by": "A search of 1,734 trials on interatomic potentials, ranked by the learned PET-MAD, varied the grains' slide, the boundary's number of atoms and its repeat, at the crystal's composition. r²SCAN relaxed the lowest candidates, and this is the lowest of those that ended soundly, or the simplest that ties with it."}, "doubts": ["Some of these results are doubtful; see the notes after them."], "in_the_perfect_crystal": [{"defect": "Pd on a site", "searched": {"PET-MAD": {"starts": 5, "forms": 1}, "r²SCAN": {"forms": 1}}, "forms": [{"form": "A", "Pd": {"neighbours_A": {"Mo": [2.77, 2.77, 2.78, 2.78, 2.78, 2.78, 2.78, 2.78, 3.1, 3.1, 3.1, 3.1, 3.1, 3.11]}, "next_atom_beyond_those_A": 4.45, "Voronoi_volume_A3": 16.1, "from_the_nearest_Mo_site_A": 0.0, "Bader_charge_e": -0.88}, "over_the_lowest_form_eV": {"r²SCAN": 0.0}}], "lowest_form_over_the_lowest_state_of_Pd_here_eV": {"r²SCAN": 0.0, "PBEsol": 0.0, "RPBE": 0.0}}, {"defect": "Pd in place of Mo, with one Mo vacancy", "searched": {"PET-MAD": {"starts": 25, "forms": 6, "paths": 13}, "r²SCAN": {"forms": 2, "paths": 2, "further_tops_looked_at": 1}}, "forms": [{"form": "A", "Pd": {"neighbours_A": {"Mo": [2.73, 2.73, 2.73, 2.81, 2.81, 2.81, 2.88, 3.0, 3.0, 3.0, 3.21, 3.21, 3.21]}, "next_atom_beyond_those_A": 4.31, "Voronoi_volume_A3": 17.6, "from_the_nearest_Mo_site_A": 0.16, "Bader_charge_e": -0.83}, "emptiest_Mo_site_before_it_was_emptied": {"neighbours_A": {"Mo": [2.73, 2.73, 2.73, 2.73, 2.73, 2.73, 2.73, 2.73, 3.15, 3.15, 3.15, 3.15, 3.15, 3.15]}, "next_atom_beyond_those_A": 4.46, "Voronoi_volume_A3": 15.6}, "nearest_atom_to_that_site_now_A": 2.57, "Pd_to_that_A": 2.57, "over_the_lowest_form_eV": {"r²SCAN": 0.0}}, {"form": "B", "Pd": {"neighbours_A": {"Mo": [2.78, 2.78, 2.78, 2.78, 2.78, 2.78, 2.79, 2.79, 3.09, 3.09, 3.09, 3.1, 3.12, 3.12]}, "next_atom_beyond_those_A": 4.44, "Voronoi_volume_A3": 16.1, "from_the_nearest_Mo_site_A": 0.02, "Bader_charge_e": -0.87}, "emptiest_Mo_site_before_it_was_emptied": {"neighbours_A": {"Mo": [2.73, 2.73, 2.73, 2.73, 2.73, 2.73, 2.73, 2.73, 3.15, 3.15, 3.15, 3.15, 3.15, 3.15]}, "next_atom_beyond_those_A": 4.46, "Voronoi_volume_A3": 15.6}, "nearest_atom_to_that_site_now_A": 2.69, "Pd_to_that_A": 4.44, "over_the_lowest_form_eV": {"r²SCAN": 0.53}}], "lowest_form_over_the_lowest_state_of_Pd_here_eV": {"r²SCAN": 2.55, "PBEsol": 2.49, "RPBE": 2.28}, "main_hops": [{"hop": 1, "between_forms": ["A", "A"], "atoms_that_move_A": [["Pd", 2.41]], "Pd_at_the_top": {"neighbours_A": {"Mo": [2.68, 2.68, 2.68, 2.68, 2.68, 2.68]}, "next_atom_beyond_those_A": 3.35, "Voronoi_volume_A3": 19.4, "Bader_charge_e": -0.68}, "top_over_its_two_ends_eV": {"r²SCAN": [0.77, 0.77]}, "top_over_the_lowest_form_eV": {"r²SCAN": 0.77}}, {"hop": 2, "between_forms": ["A", "B"], "atoms_that_move_A": [["Mo", 2.68]], "Mo_at_the_top": {"neighbours_A": {"Mo": [2.66, 2.66, 2.66, 2.68, 2.69, 2.74]}, "next_atom_beyond_those_A": 3.18, "Voronoi_volume_A3": 18.8, "Bader_charge_e": 0.15}, "top_over_its_two_ends_eV": {"r²SCAN": [1.39, 0.86]}, "top_over_the_lowest_form_eV": {"r²SCAN": 1.39}}], "lowest_route_in_any_direction": {"hops_in_a_repeat": 7, "repeat_A": 2.74, "highest_hop": 2, "migration_barrier_eV": {"r²SCAN": 1.39, "PBEsol": 1.25, "RPBE": 1.19}}}, {"defect": "Pd as an interstitial, or on a site beside an interstitial Mo atom", "not_calculated": "The learned potential put this defect's forms, and any routes that it found, over 1 eV above another's."}], "at_the_boundary": [{"defect": "Pd on a site", "searched": {"PET-MAD": {"starts": 21, "forms": 5}, "r²SCAN": {"forms": 2}}, "forms": [{"form": "A", "Pd": {"height_A": 0.01, "neighbours_A": {"Mo": [2.62, 2.62, 2.8, 2.8, 2.93, 2.95, 2.97, 2.97, 3.12, 3.14, 3.27, 3.29, 3.37, 3.38]}, "next_atom_beyond_those_A": 4.0, "Voronoi_volume_A3": 17.7, "from_the_nearest_Mo_site_A": 0.24, "Bader_charge_e": -0.8}, "over_the_lowest_form_eV": {"r²SCAN": 0.0}}, {"form": "B", "Pd": {"height_A": 1.22, "neighbours_A": {"Mo": [2.55, 2.68, 2.7, 2.7, 2.77, 2.82, 3.01, 3.03, 3.05, 3.06, 3.16, 3.2]}, "next_atom_beyond_those_A": 3.44, "Voronoi_volume_A3": 16.8, "from_the_nearest_Mo_site_A": 0.11, "Bader_charge_e": -0.89}, "over_the_lowest_form_eV": {"r²SCAN": 0.02}}], "lowest_form_over_the_lowest_state_of_Pd_here_eV": {"r²SCAN": 0.0, "PBEsol": 0.0, "RPBE": 0.0}}, {"defect": "Pd in place of Mo, with one Mo vacancy", "not_calculated": "The learned potential put this defect's forms, and any routes that it found, over 1 eV above another's."}, {"defect": "Pd as an interstitial, or on a site beside an interstitial Mo atom", "searched": {"PET-MAD": {"starts": 155, "forms": 40, "paths": 1091}, "r²SCAN": {"forms": 10, "paths": 9, "further_tops_looked_at": 1}}, "forms": [{"form": "A", "Pd": {"height_A": 0.0, "neighbours_A": {"Mo": [2.42, 2.43, 2.53, 2.53, 2.61, 2.61, 2.63, 2.63, 2.96]}, "next_atom_beyond_those_A": 3.74, "Voronoi_volume_A3": 13.6, "from_the_nearest_Mo_site_A": 1.94, "Bader_charge_e": -1.14}, "over_the_lowest_form_eV": {"r²SCAN": 0.0}}, {"form": "B", "Pd": {"height_A": 0.52, "neighbours_A": {"Mo": [2.47, 2.47, 2.62, 2.64, 2.71, 2.75, 2.79, 2.81, 2.86, 3.02]}, "next_atom_beyond_those_A": 3.77, "Voronoi_volume_A3": 15.1, "from_the_nearest_Mo_site_A": 0.98, "Bader_charge_e": -0.99}, "Mo_atom_farthest_off_a_site": {"height_A": 0.17, "neighbours_A": {"Mo": [2.39, 2.45, 2.53, 2.68, 2.81, 2.98], "Pd": [2.47]}, "next_atom_beyond_those_A": 3.07, "Voronoi_volume_A3": 15.4, "from_the_nearest_Mo_site_A": 1.59}, "Pd_to_that_A": 2.47, "host_atoms_well_off_their_sites": 1, "over_the_lowest_form_eV": {"r²SCAN": 0.0}}, {"form": "C", "Pd": {"height_A": 0.39, "neighbours_A": {"Mo": [2.53, 2.54, 2.66, 2.67, 2.7, 2.71, 2.87, 2.89, 2.92, 3.03]}, "next_atom_beyond_those_A": 3.33, "Voronoi_volume_A3": 15.7, "from_the_nearest_Mo_site_A": 0.83, "Bader_charge_e": -0.93}, "Mo_atom_farthest_off_a_site": {"height_A": 0.17, "neighbours_A": {"Mo": [2.41, 2.51, 2.58, 2.61, 2.66], "Pd": [2.53]}, "next_atom_beyond_those_A": 3.05, "Voronoi_volume_A3": 15.8, "from_the_nearest_Mo_site_A": 1.36}, "Pd_to_that_A": 2.53, "host_atoms_well_off_their_sites": 2, "over_the_lowest_form_eV": {"r²SCAN": 0.03}}, {"form": "D", "Pd": {"height_A": 1.25, "neighbours_A": {"Mo": [2.39, 2.44, 2.61, 2.62, 2.64, 2.64, 2.78, 2.91, 2.92]}, "next_atom_beyond_those_A": 3.37, "Voronoi_volume_A3": 14.8, "from_the_nearest_Mo_site_A": 1.02, "Bader_charge_e": -1.02}, "Mo_atom_farthest_off_a_site": {"height_A": 0.42, "neighbours_A": {"Pd": [2.39], "Mo": [2.4, 2.55, 2.57, 2.62, 2.66, 2.81, 2.89]}, "next_atom_beyond_those_A": 3.01, "Voronoi_volume_A3": 14.4, "from_the_nearest_Mo_site_A": 1.45}, "Pd_to_that_A": 2.39, "host_atoms_well_off_their_sites": 1, "over_the_lowest_form_eV": {"r²SCAN": 0.13}}, {"form": "E", "Pd": {"height_A": 0.22, "neighbours_A": {"Mo": [2.46, 2.46, 2.55, 2.56, 2.69, 2.94, 2.95, 2.97, 3.01]}, "next_atom_beyond_those_A": 3.11, "Voronoi_volume_A3": 15.6, "from_the_nearest_Mo_site_A": 1.3, "Bader_charge_e": -0.92}, "host_atoms_well_off_their_sites": 1, "over_the_lowest_form_eV": {"r²SCAN": 0.14}}, {"form": "F", "Pd": {"height_A": 1.28, "neighbours_A": {"Mo": [2.54, 2.66, 2.73, 2.77, 2.78, 2.81, 2.9, 2.91, 2.98, 2.99, 3.06, 3.2]}, "next_atom_beyond_those_A": 3.83, "Voronoi_volume_A3": 16.5, "from_the_nearest_Mo_site_A": 0.27, "Bader_charge_e": -0.88}, "Mo_atom_farthest_off_a_site": {"height_A": 0.95, "neighbours_A": {"Mo": [2.47, 2.5, 2.51, 2.51, 2.55, 2.79, 2.91]}, "next_atom_beyond_those_A": 3.2, "Voronoi_volume_A3": 15.7, "from_the_nearest_Mo_site_A": 1.43}, "Pd_to_that_A": 5.23, "host_atoms_well_off_their_sites": 2, "over_the_lowest_form_eV": {"r²SCAN": 0.51}}], "lowest_form_over_the_lowest_state_of_Pd_here_eV": {"r²SCAN": 1.71, "PBEsol": 1.6, "RPBE": 1.61}, "main_hops": [{"hop": 1, "between_forms": ["E", "A"], "atoms_that_move_A": [["Pd", 1.4], ["Mo", 1.13]], "Pd_at_the_top": {"height_A": 0.12, "neighbours_A": {"Mo": [2.45, 2.45, 2.47, 2.54, 2.57, 2.6, 2.77, 2.98]}, "next_atom_beyond_those_A": 3.23, "Voronoi_volume_A3": 14.7, "Bader_charge_e": -1.04}, "top_over_its_two_ends_eV": {"r²SCAN": [0.19, 0.33]}, "top_over_the_lowest_form_eV": {"r²SCAN": 0.33}}, {"hop": 2, "between_forms": ["one that isn't listed", "one that isn't listed"], "atoms_that_move_A": [["Mo", 1.46], ["Mo", 0.87], ["Mo", 0.86]], "Mo_at_the_top": {"height_A": 0.62, "neighbours_A": {"Mo": [2.4, 2.45, 2.5, 2.55, 2.72, 2.83, 2.86, 2.86]}, "next_atom_beyond_those_A": 3.1, "Voronoi_volume_A3": 15.1, "Bader_charge_e": -0.16}, "top_over_the_lowest_form_eV": {"r²SCAN": 0.63}}, {"hop": 3, "between_forms": ["one that isn't listed", "one that isn't listed"], "atoms_that_move_A": [["Mo", 1.91], ["Mo", 1.45], ["Mo", 1.21], ["Mo", 0.83]], "Mo_at_the_top": {"height_A": 1.02, "neighbours_A": {"Mo": [2.49, 2.49, 2.5, 2.54, 2.57, 2.67], "Pd": [2.7]}, "next_atom_beyond_those_A": 3.13, "Voronoi_volume_A3": 15.2, "Bader_charge_e": -0.09}, "top_over_the_lowest_form_eV": {"r²SCAN": 0.65}}, {"hop": 4, "between_forms": ["D", "F"], "atoms_that_move_A": [["Mo", 1.93], ["Mo", 1.69], ["Mo", 1.21], ["Pd", 0.89]], "Pd_at_the_top": {"height_A": 1.35, "neighbours_A": {"Mo": [2.51, 2.52, 2.6, 2.68, 2.76, 2.8, 2.89, 2.91, 3.02, 3.03, 3.1, 3.23]}, "next_atom_beyond_those_A": 4.08, "Voronoi_volume_A3": 15.6, "Bader_charge_e": -0.94}, "top_over_its_two_ends_eV": {"r²SCAN": [0.57, 0.19]}, "top_over_the_lowest_form_eV": {"r²SCAN": 0.7}}], "lowest_route_along_[001]": {"hops_in_a_repeat": 12, "repeat_A": {"[001]": 1.58, "[1-30]": 4.98}, "highest_hop": 4, "migration_barrier_eV": {"r²SCAN": 0.7, "PBEsol": 0.7, "RPBE": 0.68}}, "lowest_route_along_[1-30]": {"hops_in_a_repeat": 12, "repeat_A": {"[001]": 1.58, "[1-30]": 4.98}, "highest_hop": 4, "migration_barrier_eV": {"r²SCAN": 0.7, "PBEsol": 0.7, "RPBE": 0.68}}}], "result": {"in the perfect crystal": {"carried_in_r²SCAN_by": "Pd in place of Mo, with one Mo vacancy", "activation_energy_eV": {"r²SCAN": 3.94, "PBEsol": 3.74, "RPBE": 3.47}}, "along [001]": {"carried_in_r²SCAN_by": "Pd as an interstitial, or on a site beside an interstitial Mo atom", "activation_energy_eV": {"r²SCAN": 2.41, "PBEsol": 2.3, "RPBE": 2.29}}, "along [1-30]": {"carried_in_r²SCAN_by": "Pd as an interstitial, or on a site beside an interstitial Mo atom", "activation_energy_eV": {"r²SCAN": 2.41, "PBEsol": 2.3, "RPBE": 2.29}}, "segregation_energy_eV_negative_if_bound": {"r²SCAN": -0.82, "PBEsol": -0.78, "RPBE": -0.77}, "easiest_top_over_the_lowest_state_in_the_perfect_crystal_eV": {"r²SCAN": 1.59, "PBEsol": 1.52, "RPBE": 1.52}, "easiest_direction_less_the_perfect_crystal_eV": {"r²SCAN": -1.52, "PBEsol": -1.44, "RPBE": -1.18}, "agreement": "The methods agree on the sign. In r²SCAN, PBEsol and RPBE the activation energy is lower along the boundary. They span 0.34 eV, or 22% of the largest.", "with_the_segregation_energy_counted": {"about": "That difference plus the segregation energy is the change in the activation energy of the flux of Pd, while it's dilute and in equilibrium with the perfect crystal. A strongly bound one soon fills its sites, and then gains less.", "easiest_direction_less_the_perfect_crystal_eV": {"r²SCAN": -2.35, "PBEsol": -2.21, "RPBE": -1.95}, "agreement": "The methods agree on the sign. In r²SCAN, PBEsol and RPBE that flux has a lower activation energy along the boundary. They span 0.40 eV, or 17% of the largest."}, "log10_rates": {"about": "The common logarithm of (kT/h) exp(−E/kT), per second, with that activation energy as E. The prefactor is assumed, and entropies and correlation are left out, so it may be off by a few powers of ten.", "at_100_C": {"easiest direction": {"r²SCAN": -19.7, "PBEsol": -18.2, "RPBE": -18.0, "spread": 1.7}, "perfect crystal": {"r²SCAN": -40.3, "PBEsol": -37.6, "RPBE": -34.0, "spread": 6.3}}, "at_400_C": {"easiest direction": {"r²SCAN": -4.9, "PBEsol": -4.1, "RPBE": -4.0, "spread": 0.9}, "perfect crystal": {"r²SCAN": -16.4, "PBEsol": -14.9, "RPBE": -12.8, "spread": 3.6}}}}, "structures": {"of": "Pd as an interstitial, or on a site beside an interstitial Mo atom, at the boundary, relaxed in r²SCAN", "cell_A": [[7.8769, 4.9818, 0.0], [-7.8769, 4.9818, 0.0], [0.0, 0.0, 26.3914]], "boundary_at_z_A": 13.2, "symbols": "Mo Mo Mo Mo Mo Mo Mo Mo Mo Mo Mo Mo Mo Mo Mo Mo Mo Mo Mo Mo Mo Mo Mo Mo Mo Mo Mo Mo Mo Mo Mo Mo Mo Mo Mo Mo Mo Mo Mo Mo Mo Mo Mo Mo Mo Mo Mo Mo Mo Mo Mo Mo Mo Mo Mo Mo Mo Mo Mo Mo Mo Mo Mo Mo Mo Mo Mo Mo Mo Mo Mo Mo Mo Mo Mo Mo Mo Mo Mo Mo Mo Mo Mo Mo Mo Mo Mo Mo Mo Mo Mo Mo Mo Mo Mo Mo Mo Mo Mo Mo Mo Mo Mo Mo Mo Mo Mo Mo Mo Mo Mo Mo Mo Mo Mo Mo Mo Mo Mo Mo Mo Mo Mo Mo Mo Mo Mo Mo Mo Mo Pd", "lowest_form_A": [[-3.15, 9.43, 0.0], [-3.57, 6.48, 1.19], [-2.73, 6.48, 25.2], [0.0, 9.43, 0.0], [-0.42, 6.48, 1.19], [0.42, 6.48, 25.2], [1.58, 4.44, 0.0], [1.15, 1.5, 1.19], [2.0, 1.5, 25.2], [3.15, 9.43, 0.0], [2.73, 6.48, 1.19], [3.57, 6.48, 25.2], [6.3, 9.43, 0.0], [5.88, 6.48, 1.19], [6.72, 6.48, 25.2], [-1.88, 8.48, 2.1], [-1.9, 5.47, 3.1], [-3.46, 7.48, 4.09], [-1.88, 9.47, 5.07], [-1.87, 6.48, 6.06], [-3.44, 8.47, 7.05], [-3.43, 5.49, 8.06], [-1.84, 7.46, 9.03], [-0.27, 9.47, 10.03], [-3.4, 6.45, 11.05], [-1.89, 8.46, 11.96], [-1.6, 5.58, 13.2], [-1.2, 8.43, 14.42], [-2.88, 6.48, 15.35], [-2.86, 9.48, 16.35], [-1.29, 7.48, 17.36], [-2.88, 5.49, 18.35], [-2.86, 8.48, 19.33], [-1.28, 6.48, 20.34], [-1.27, 9.46, 21.32], [-2.84, 7.48, 22.3], [-4.4, 5.47, 23.3], [-1.27, 8.48, 24.3], [1.27, 8.48, 2.09], [1.25, 5.47, 3.1], [-0.31, 7.48, 4.09], [1.28, 9.46, 5.06], [1.28, 6.48, 6.06], [-0.29, 8.47, 7.06], [-0.28, 5.48, 8.07], [1.3, 7.47, 9.04], [2.87, 9.48, 10.04], [-0.27, 6.46, 11.07], [1.2, 8.45, 11.99], [1.58, 5.43, 13.2], [1.95, 8.44, 14.41], [0.3, 6.48, 15.34], [0.28, 9.48, 16.35], [1.86, 7.47, 17.35], [0.29, 5.49, 18.34], [0.3, 8.48, 19.33], [1.87, 6.47, 20.33], [1.88, 9.46, 21.33], [0.31, 7.48, 22.3], [-1.25, 5.47, 23.3], [1.88, 8.48, 24.3], [2.84, 3.5, 2.1], [2.83, 0.49, 3.09], [1.27, 2.5, 4.09], [2.85, 4.49, 5.07], [2.86, 1.49, 6.05], [1.28, 3.5, 7.06], [1.3, 0.49, 8.02], [2.88, 2.48, 9.0], [4.51, 4.54, 9.95], [1.3, 1.44, 10.89], [3.12, 3.65, 11.74], [3.23, 0.42, 13.21], [3.64, 3.52, 14.4], [1.85, 1.44, 15.5], [1.86, 4.5, 16.34], [3.43, 2.5, 17.35], [1.86, 0.49, 18.38], [1.87, 3.5, 19.33], [3.44, 1.5, 20.33], [3.45, 4.48, 21.32], [1.88, 2.5, 22.3], [0.32, 0.49, 23.3], [3.46, 3.5, 24.3], [4.42, 8.48, 2.1], [4.4, 5.47, 3.09], [2.84, 7.48, 4.1], [4.43, 9.46, 5.08], [4.43, 6.48, 6.05], [2.86, 8.48, 7.06], [2.86, 5.49, 8.05], [4.44, 7.48, 9.03], [6.01, 9.48, 10.04], [2.85, 6.49, 11.05], [4.36, 8.43, 11.98], [4.76, 5.58, 13.19], [5.04, 8.45, 14.44], [3.42, 6.46, 15.32], [3.42, 9.47, 16.37], [5.0, 7.46, 17.36], [3.44, 5.48, 18.33], [3.44, 8.47, 19.33], [5.02, 6.48, 20.33], [5.03, 9.46, 21.32], [3.46, 7.48, 22.3], [1.9, 5.47, 23.3], [5.03, 8.48, 24.3], [7.57, 8.48, 2.1], [7.55, 5.47, 3.09], [6.0, 7.48, 4.09], [7.58, 9.47, 5.07], [7.58, 6.48, 6.06], [6.01, 8.48, 7.06], [6.03, 5.49, 8.04], [7.6, 7.48, 9.04], [9.17, 9.48, 10.05], [6.04, 6.48, 11.04], [7.4, 8.51, 11.99], [7.8, 5.41, 13.18], [7.92, 8.62, 14.65], [6.55, 6.45, 15.34], [6.52, 9.52, 16.44], [8.16, 7.47, 17.39], [6.58, 5.49, 18.34], [6.59, 8.47, 19.35], [8.17, 6.47, 20.34], [8.18, 9.47, 21.32], [6.61, 7.48, 22.3], [5.05, 5.47, 23.3], [8.18, 8.48, 24.3], [1.58, 2.46, 13.2]], "top_of_the_easiest_route_A": [[-3.15, 9.43, 0.0], [-3.57, 6.48, 1.19], [-2.73, 6.48, 25.2], [0.0, 9.43, 0.0], [-0.42, 6.48, 1.19], [0.42, 6.48, 25.2], [1.58, 4.44, 0.0], [1.15, 1.5, 1.19], [2.0, 1.5, 25.2], [3.15, 9.43, 0.0], [2.73, 6.48, 1.19], [3.57, 6.48, 25.2], [6.3, 9.43, 0.0], [5.88, 6.48, 1.19], [6.72, 6.48, 25.2], [-1.88, 8.44, 2.09], [-1.88, 5.4, 3.09], [-3.43, 7.39, 4.09], [-1.84, 9.35, 5.08], [-1.83, 6.33, 6.07], [-3.39, 8.3, 7.04], [-3.38, 5.29, 8.05], [-1.79, 7.25, 9.07], [-0.22, 9.23, 10.06], [-3.29, 6.05, 11.09], [-1.89, 8.19, 12.01], [-1.35, 5.95, 13.42], [-1.3, 8.73, 14.41], [-2.97, 6.78, 15.36], [-2.96, 9.71, 16.35], [-1.35, 7.7, 17.36], [-2.92, 5.69, 18.36], [-2.9, 8.64, 19.34], [-1.32, 6.62, 20.34], [-1.31, 9.58, 21.32], [-2.87, 7.58, 22.3], [-4.42, 5.54, 23.3], [-1.29, 8.52, 24.3], [1.27, 8.44, 2.09], [1.27, 5.4, 3.09], [-0.28, 7.39, 4.1], [1.31, 9.35, 5.08], [1.32, 6.33, 6.07], [-0.24, 8.31, 7.07], [-0.23, 5.29, 8.04], [1.32, 7.25, 9.06], [2.9, 9.18, 10.04], [-0.19, 6.05, 11.04], [0.96, 8.1, 12.17], [1.79, 5.82, 13.35], [1.84, 8.78, 14.44], [0.25, 6.76, 15.39], [0.2, 9.73, 16.37], [1.8, 7.69, 17.36], [0.24, 5.69, 18.36], [0.25, 8.64, 19.34], [1.83, 6.62, 20.34], [1.84, 9.59, 21.32], [0.28, 7.58, 22.3], [-1.27, 5.54, 23.3], [1.86, 8.52, 24.3], [2.85, 3.46, 2.09], [2.84, 0.42, 3.09], [1.29, 2.4, 4.1], [2.88, 4.37, 5.07], [2.9, 1.35, 6.08], [1.34, 3.32, 7.06], [1.36, 0.31, 8.05], [2.99, 2.26, 9.06], [4.6, 4.32, 9.89], [1.54, 1.13, 11.0], [0.88, 3.09, 12.4], [3.18, 0.93, 13.33], [3.32, 3.72, 14.43], [1.72, 1.78, 15.35], [1.81, 4.73, 16.38], [3.37, 2.71, 17.36], [1.8, 0.7, 18.34], [1.82, 3.66, 19.34], [3.4, 1.64, 20.34], [3.42, 4.6, 21.32], [1.86, 2.59, 22.3], [0.3, 0.56, 23.3], [3.44, 3.54, 24.3], [4.42, 8.44, 2.09], [4.42, 5.41, 3.09], [2.87, 7.39, 4.1], [4.46, 9.35, 5.07], [4.47, 6.34, 6.07], [2.9, 8.3, 7.07], [2.92, 5.28, 8.03], [4.48, 7.27, 9.05], [6.06, 9.18, 9.99], [2.92, 6.15, 10.96], [3.74, 8.12, 12.3], [4.81, 5.72, 13.28], [4.89, 8.83, 14.55], [3.37, 6.73, 15.34], [3.34, 9.73, 16.39], [4.94, 7.68, 17.39], [3.39, 5.68, 18.34], [3.4, 8.64, 19.34], [4.98, 6.62, 20.34], [4.99, 9.59, 21.32], [3.43, 7.58, 22.3], [1.88, 5.54, 23.3], [5.01, 8.52, 24.3], [7.57, 8.44, 2.09], [7.57, 5.4, 3.09], [6.02, 7.39, 4.09], [7.61, 9.35, 5.07], [7.63, 6.34, 6.08], [6.06, 8.3, 7.05], [6.1, 5.31, 8.03], [7.7, 7.26, 9.09], [9.28, 9.2, 9.98], [6.11, 6.27, 10.99], [6.29, 8.38, 12.44], [7.85, 5.8, 13.3], [7.99, 8.81, 14.58], [6.45, 6.72, 15.36], [6.49, 9.74, 16.42], [8.09, 7.68, 17.39], [6.53, 5.68, 18.34], [6.54, 8.64, 19.35], [8.13, 6.62, 20.34], [8.15, 9.58, 21.32], [6.58, 7.57, 22.31], [5.03, 5.54, 23.3], [8.16, 8.52, 24.3], [3.32, 3.41, 11.85]]}, "notes_on_the_results": {"doubts": ["For Pd as an interstitial, or on a site beside an interstitial Mo atom, at the boundary: at its highest point in either direction the two sides have sheared by 0.6 Å, which one defect couldn't do to a wide boundary, so that barrier may depend on the cell's width."]}, "run_times": ["search for forms and paths on the learned potential PET-MAD, 17 runs (127 to 131 atoms): 2 to 2,339 s each on 8 vCPUs (AMD EPYC, Intel Xeon).", "search for forms and paths on the learned potential PET-MAD, 2 runs (129 to 131 atoms): 1,309 to 4,522 s each on 16 vCPUs (AMD EPYC).", "force constants on the learned potential PET-MAD, from which DFT's optimiser starts, 9 runs (130 to 131 atoms): 29 to 143 s each on 8 vCPUs (AMD EPYC, Intel Xeon).", "r²SCAN relaxations of forms, paths and saddles in the DFT code, 11 runs (130 to 131 atoms): 12 to 124 s each on one H100.", "r²SCAN single point, with a search for lower electronic states, in the DFT code, 17 runs (127 to 131 atoms): 35 to 47 s each on one H100.", "PBEsol stresses of the perfect crystal, for its lattice, in the DFT code (1 atoms): 5 s on 16 vCPUs (AMD EPYC).", "PBEsol single point, with a search for lower electronic states, in the DFT code, 10 runs (127 to 131 atoms): 21 to 25 s each on one H100.", "RPBE stresses of the perfect crystal, for its lattice, in the DFT code (1 atoms): 4 s on 16 vCPUs (AMD EPYC).", "RPBE single point, with a search for lower electronic states, in the DFT code, 10 runs (127 to 131 atoms): 17 to 33 s each on one H100.", "r²SCAN single point, with a search for lower electronic states, in the DFT code, 2 runs (128 to 130 atoms): 265 to 606 s each on 16 vCPUs (AMD EPYC).", "r²SCAN relaxations of forms, paths and saddles in the DFT code, 5 runs (127 to 128 atoms): 421 to 1,710 s each on 8 vCPUs (AMD EPYC 9755).", "PBEsol single point, with a search for lower electronic states, in the DFT code (128 atoms): 26 s on one H200.", "RPBE single point, with a search for lower electronic states, in the DFT code (128 atoms): 15 s on one H200."]}